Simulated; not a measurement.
{"formula": "NaYbS2", "space_group": "R-3m", "property": "relaxed structure and ground state", "method": {"name": "PBE+D3", "program": "dft", "in_general": "The crystal is relaxed with density functional theory in a plane-wave PAW code, using PBE+D3, with spin. That is PBE, a GGA functional, with the D3(BJ) correction for dispersion forces. DFT starts from a learned potential's guess (PET-MAD or PET-OMat) where that lies near the starting structure, and from the starting structure too where the guess goes far. A few collinear magnetic orders are tried wherever a moment survives, and the relaxation keeps the starting symmetry unless such an order lowers it. All this is at 0 K, for perfectly ordered crystals, without zero-point energy, spin–orbit coupling or a Hubbard U.", "caveats": ["The ground state's runs didn't search the filling of the open d or f shell, so a state of lower energy, perhaps with a gap, may have been missed."]}, "notes": ["Yb's 4f electrons are in the valence. Functionals often place such levels poorly, and we haven't tested PBE+D3 on them."], "caution": "Some of these results are doubtful; see the notes after them.", "structure": {"cell": {"a": 3.904, "c": 19.405}, "sites": [["Na", "3a", 0, 0, 0], ["Yb", "3b", 0, 0, 0.5], ["S", "6c", 0, 0, 0.2433]], "relaxed_in": "PBE+D3", "starting_structure": "a measured one from the Crystallography Open Database", "before_relaxation": {"space_group": "R-3m", "cell": {"a": 3.901, "c": 19.736}, "sites": [["Na", "3a", 0, 0, 0], ["Yb", "3b", 0, 0, 0.5], ["S", "6c", 0, 0, 0.2428]]}}, "values": {"volume_Å3_per_atom": 21.34, "density_g_per_cm3": 5.06, "formation_energy_eV_per_atom": -1.669, "band_gap_eV": 0.0, "magnetic_order": "antiferromagnetic", "net_spin_moment_μB_per_formula_unit": 0.0, "largest_atomic_spin_moment_μB": 0.52}, "measured": ["Measured at 293 K: a = 3.901 Å and c = 19.736 Å (Schleid and Lissner, European Journal of Solid State and Inorganic Chemistry 30, 829, 1993; COD 4030532). The relaxed volume is 1.5% smaller. In the measured cell, the relaxed fractional coordinates put every atom within 0.01 Å of its measured place."], "notes_on_the_results": {"notes": ["Relaxed NaYbS₂: space group R-3m, 4 atoms in the primitive cell, 21.34 Å³ per atom, 5.06 g/cm³", "Neighbours: Na has 6 S at 2.85 Å [NaS₆ octahedron, angles 86 to 94°]. Yb has 6 S at 2.70 Å [YbS₆ octahedron]. S has 3 Yb at 2.70 Å and 3 Na at 2.85 Å. The shortest Na–Na distance is 3.90 Å, Yb–Yb 3.90 Å and Na–Yb 3.94 Å.", "Formation energy: −1.669 eV per atom, from bcc Na (space group Im-3m), fcc Yb (space group Fm-3m) and orthorhombic S₈ (space group Fddd).", "Magnetism: undecided, since the lowest states are too close to rank with confidence. One has a net moment of 0.7 μB per formula unit, and the results here are for another, which is antiferromagnetic, with no net moment. Spins are parallel out to 6.76 Å, and opposed in all of the Yb–Yb pairs at 6.85 Å and in none at 7.81 Å. The spins form alternating (001) layers, 6.5 Å apart. The moments within atomic spheres, whose radii are about 0.4 of each atom's shortest bond and so grow with it, are Yb ±0.52, S ±0.08 μB.", "This is the lowest state found from 11 collinear starts. On the structure relaxed from parallel spins, rougher runs with fewer k-points give the states these energies in meV per Yb, by the share of Yb–Yb pairs that are opposed: this order (none at 3.90 Å, none at 6.76 Å and all at 6.85 Å), −1.4; parallel, 0; 2/3 at 3.90 Å, 2/3 at 6.76 Å and 1/3 at 6.85 Å, +2.4; 2/3 at 3.90 Å, 2/3 at 6.76 Å and 2/3 at 6.85 Å, +2.5. With the full k-points, and relaxed only where that promised a gain, this state lies 1.8 meV per Yb below parallel spins. Relaxing this order promised next to no gain, so its structure is the one to which the parallel start relaxed. The list leaves out further states, from +4.7 up.", "Band gap (PBE+D3): none, so it is a metal. The density of states at the Fermi level, averaged over about 0.1 eV, is 1.29 per eV per atom."]}, "run_times": {"this_calculation": ["PBE+D3 single point, 16 runs: from 5 s (4 atoms, 392 k-points, light settings) to 70 s (8 atoms, 196 k-points, spin-polarised, light settings) on 4 vCPUs, summing to 5.0 min.", "PBE+D3 single point, 3 runs (spin-polarised): from 9 s (8 atoms, 1,568 k-points) to 26 s (16 atoms, 128 k-points, light settings) on 16 vCPUs, summing to 48 s.", "PBE+D3 relaxation (4 atoms, 500 k-points, spin-polarised, 7 steps): 66 s on 4 vCPUs (AMD EPYC).", "PBE+D3 relaxation, 2 runs (4 atoms, spin-polarised, 3 steps): 37 s (3,136 k-points) and 42 s (2,916 k-points) on 16 vCPUs (Intel Xeon).", "PBE+D3 single point with band energies (8 atoms, 1,568 k-points, bands at 140 k-points, spin-polarised): 24 s on 16 vCPUs (Intel Xeon).", "s-dftd3, D3 dispersion energies at several volumes (4 atoms): 1 s on 4 vCPUs (Intel Xeon).", "Together these used 65 vCPU-minutes."]}}